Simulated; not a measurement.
{"formula": "MnS", "space_group": "F-43m", "property": "magnetic ordering temperature, exchange couplings and magnons", "method": {"name": "r²SCAN linear response, with a classical Monte Carlo", "program": "The DFT code and UppASD 6.0.2", "known_error": "On insulators it came within a fifth of the measured ordering temperature for 10 of 16 in our first test, but within a quarter for only 3 of 11 in a second, where it gave 0.5 to 5 times the measured one."}, "notes": ["The spins are turned slightly, with all the electrons free to relax, and the energy is mapped on E = −Σ J e·e over pairs of unit vectors, so a positive J favours parallel spins.", "The response is on a k-mesh of 147 points, with 92 empty bands and a smearing of 0.05 eV.", "The Curie–Weiss temperature is much rougher than an ordering temperature, and can have the wrong sign where couplings compete.", "A coupling's neighbours are the number of such pairs that an atom of its first site has, on average.", "With the same couplings, quantum spins S would have mean-field and Curie–Weiss temperatures (S + 1)/S times as large as these classical ones.", "For Cr, Mn, Fe and Ni, r²SCAN's couplings are about 1.1 to 1.7 times too strong (judging by Alaei et al., arXiv:2504.15764). Classical spins order too low, which partly hides that in the temperature.", "The remaining notes are on the crystal's structure and ground state.", "r²SCAN can choose the wrong magnetic order, or give one to a crystal that really has none."], "caution": "Some of these results are doubtful; see the notes after them.", "values": {"neel_temperature_K": 135, "mean_field_temperature_K": 366, "curie_weiss_temperature_K": -1050, "model_keeps_the_order": true, "magnon_bandwidth_meV": 57, "mean_spins_with_what_they_induce_μB": {"Mn": 4.76}, "chief_couplings": [{"pair": "Mn–Mn", "distance_Å": 3.92, "neighbours": 12, "spins": "67% opposed", "J_meV": -23.2}, {"pair": "Mn–Mn", "distance_Å": 5.54, "neighbours": 6, "spins": "33% opposed", "J_meV": -0.11}, {"pair": "Mn–Mn", "distance_Å": 6.79, "neighbours": 8, "spins": "parallel", "J_meV": 0.46}, {"pair": "Mn–Mn", "distance_Å": 6.79, "neighbours": 8, "spins": "parallel", "J_meV": 0.29}, {"pair": "Mn–Mn", "distance_Å": 6.79, "neighbours": 8, "spins": "opposed", "J_meV": 0.16}]}, "measured": ["The measured magnetic order is antiferromagnetic, in a type-III face-centred cubic pattern, at low temperature (quoted by Hines et al., Journal of Physics: Condensed Matter, 1997).", "The measured Néel temperature is 100 K (quoted by Alanazi et al., ACS Omega, 2021).", "A real order can be non-collinear, or repeat over a longer distance than any of the few arrangements that are calculated.", "Measured: Curie-Weiss temperature -975 K (β).", "Measured: Curie-Weiss temperature -982 K (β).", "Measured: Néel temperature 110 K (β).", "Measured: Néel temperature 100 K (β, zinc blende, approximate value)."], "structure": {"cell": {"a": 5.541}, "sites": [["Mn", "4a", 0, 0, 0], ["S", "4c", 0.25, 0.25, 0.25]], "relaxed_in": "r²SCAN", "starting_structure": "a measured one from the Crystallography Open Database"}, "ground_state": {"method": "r²SCAN", "program": "dft", "energy_above_hull_meV_per_atom": 0, "magnetic_order": "antiferromagnetic"}, "notes_on_the_results": {"notes": ["In this calculation it is an insulator.", "All of one atom's couplings add up to: Mn +96.6 meV. In such a sum each counts as positive where it favours this order. The model fades them out between 7 and 14 Å, and each sum is of the faded ones, though the chief couplings are given whole. In the model, parallel spins lie 183 meV per spin above this order, with the structure held.", "In the model this order is stable against every small turn, so no spiral, canting or other order lies lower.", "Couplings that oppose this order cancel 50% of those that favour it. The Monte Carlo's figure is sensitive to errors in that share.", "The magnons are from linear spin-wave theory without anisotropy, and a softer mode lies below the long waves, so no speed is given for them.", "The remaining notes are on the crystal's structure and ground state.", "In its magnetic order, a distortion strains the crystal by up to 0.5%, which is averaged out in the structure that is given.", "Without a U, the gap in r²SCAN of a compound with moments on an open d shell can be several times too narrow."]}, "run_times": {"this_property": ["r²SCAN single point (8 atoms, 5×5×5 k-mesh, spin-polarised, light settings): 9 s on 4 vCPUs (AMD EPYC).", "r²SCAN single point with exchange couplings (8 atoms, 147 k-points, spin-polarised): 5.2 min on 4 vCPUs (AMD EPYC).", "UppASD, classical Heisenberg Monte Carlo temperature scan with the model's ground state and spin waves (4 spins and 496 couplings per cell, supercells of some thousands of spins): 20 s on 16 vCPUs (Intel Xeon).", "Together these used 27 vCPU-minutes."]}}